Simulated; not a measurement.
{"formula": "Ca2Pd3InGe4", "space_group": "P-4m2", "property": "relaxed structure and formation energy", "method": {"name": "r²SCAN", "program": "dft", "known_error": "On alloys and other crystals with few anions or none in our tests, it missed measured formation enthalpies by 0.05 eV per atom and volumes by 1.5% on average. Its competing phases and elements may have used any of our builds. Put on one zero, their energies agreed within 0.13 meV per atom in nine of ten, but about one magnetic run in fifty ended in another state."}, "notes": ["A learned potential took the relaxation's first steps, and DFT finished it. No distortion of lower symmetry was looked for, except any that an order of spins or orbitals brings, so the crystal may be unstable against one.", "The hull is built from a list of measured and predicted phases of these elements, in the same method. Most of those were relaxed by a learned potential and then loosely by DFT, which in a few left the potential's cell as it was.", "In our tests the cohesive energies of 22 transition metals missed by 0.4 eV per atom on average, and a compound carries its elements' errors in proportion.", "The states at the Fermi level are averaged over about 0.1 eV.", "A label such as Pd1 counts that element's sites, in the structure's order.", "Our list of phases has no other structure of this formula, so none was compared."], "structure": {"cell": {"a": 4.235, "c": 10.972}, "sites": [["Ca", "2g", 0, 0.5, 0.2582], ["Pd", "1a", 0, 0, 0], ["Pd", "2g", 0, 0.5, 0.6256], ["In", "1b", 0.5, 0.5, 0], ["Ge", "1c", 0.5, 0.5, 0.5], ["Ge", "1d", 0, 0, 0.5], ["Ge", "2g", 0, 0.5, 0.8483]], "relaxed_in": "r²SCAN", "before_relaxation": {"source": "a calculated one from the Alexandria database", "space_group": "P-4m2", "cell": {"a": 4.276, "c": 11.051}, "sites": [["Ca", "2g", 0, 0.5, 0.2566], ["Pd", "1a", 0, 0, 0], ["Pd", "2g", 0, 0.5, 0.6265], ["In", "1b", 0.5, 0.5, 0], ["Ge", "1c", 0.5, 0.5, 0.5], ["Ge", "1d", 0, 0, 0.5], ["Ge", "2g", 0, 0.5, 0.8482]]}}, "values": {"formation_energy_eV_per_atom": -0.609, "energy_above_hull_meV_per_atom": 56, "cohesive_energy_eV_per_atom": 4.05, "band_gap_eV": 0.0, "states_at_fermi_level_per_eV_per_atom": 0.43, "unenhanced_sommerfeld_coefficient_mJ_per_K2_per_mol_of_atoms": 1.02, "density_g_per_cm3": 6.79, "volume_Å3_per_atom": 19.68, "magnetic_order": "none", "dimensions_of_bonding": 3, "is_polar": false, "nearest_neighbours_Å": {"Pd–Ge": 2.44, "In–Ge": 2.69, "Ca–Ge": 3.21}, "neighbours": {"Ca": "8 Ge (4 at 3.21 and 4 at 3.39 Å), 6 Pd (4 at 3.25 and 2 at 3.54 Å) and 2 In at 3.54 Å", "Pd1": "4 Ge at 2.69 Å, 4 In at 2.99 Å and 4 Ca at 3.54 Å", "Pd2": "5 Ge (1 at 2.44 and 4 at 2.53 Å) and 4 Ca at 3.25 Å", "In": "4 Ge at 2.69 Å, 4 Pd at 2.99 Å and 4 Ca at 3.54 Å", "Ge1 and Ge2": "4 Pd at 2.53 Å, 4 Ge at 2.99 Å and 4 Ca at 3.39 Å [distorted cuboctahedron]", "Ge3": "3 Pd (1 at 2.44 and 2 at 2.69 Å), 2 In at 2.69 Å and 4 Ca at 3.21 Å"}, "lowest_mixture_of_other_formulas": [{"formula": "CaPd2Ge2", "space_group": "I4/mmm", "share_of_atoms": 0.444, "formation_energy_eV_per_atom": -0.729, "structure_is_from": "the Materials Project"}, {"formula": "Ca2PdGe3", "space_group": "P6/mmm", "share_of_atoms": 0.333, "formation_energy_eV_per_atom": -0.746}, {"formula": "Pd2In3", "space_group": "P-3m1", "share_of_atoms": 0.167, "formation_energy_eV_per_atom": -0.556, "structure_is_from": "the Materials Project"}, {"formula": "Ge", "share_of_atoms": 0.056}], "energy_above_that_mixture_meV_per_atom": 56}, "notes_on_the_results": {"notes": ["The formation energy is relative to fcc Ca, fcc Pd (ferromagnetic in r²SCAN, unlike the real metal; the moments lower that metal by about 10 meV per Pd atom), tetragonal In and diamond Ge.", "No lower state came from starting with parallel spins."]}, "run_times": {"relaxation_and_ground_state": ["The learned potential PET-MAD, first guess at the structure, which DFT may not use (10 atoms): 14 s on 4 vCPUs (AMD EPYC).", "r²SCAN single point, 5 runs (10 atoms): from 13 s (192 k-points, light settings) to 28 s (432 k-points) on 4 vCPUs (AMD EPYC), summing to 1.8 min.", "r²SCAN relaxation (10 atoms, 196 k-points, 6 steps): 34 s on 4 vCPUs (AMD EPYC).", "r²SCAN relaxation (10 atoms, 432 k-points, 4 steps): 16 s on 16 vCPUs (AMD EPYC).", "r²SCAN single point with band energies (10 atoms, 256 k-points, bands at 121 k-points): 16 s on 16 vCPUs (AMD EPYC).", "Together these used 19 vCPU-minutes."]}}